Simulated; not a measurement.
{"formula": "CrPd6Ga", "space_group": "P4/mmm", "property": "altermagnetism and spin splitting", "method": {"name": "r²SCAN", "program": "dft", "known_error": "Its classing of a given order agreed with a second analysis for all 137 antiferromagnets in our tests, so it is as sure as the calculated order and structure."}, "notes": ["In the calculated order, spins are opposed in all of the Cr–Cr pairs at 3.89 Å and in none at 5.51 Å. The real crystal's pattern can be another.", "The remaining notes are on the crystal's structure and ground state.", "r²SCAN puts the magnetic metals Cr, Fe and Co too low in energy beside many of their compounds, so one that has been made can seem unstable, most of all where that element is among its competing phases.", "r²SCAN can give a metal moments that are too large, or that the real one lacks, and can choose the wrong order."], "structure": {"cell": {"a": 3.894, "c": 7.736}, "sites": [["Cr", "1a", 0, 0, 0], ["Pd", "1c", 0.5, 0.5, 0], ["Pd", "1d", 0.5, 0.5, 0.5], ["Pd", "4i", 0, 0.5, 0.2513], ["Ga", "1b", 0, 0, 0.5]], "relaxed_in": "r²SCAN", "starting_structure": "a calculated one from the Alexandria database"}, "values": {"is_altermagnet": false, "largest_spin_moment_within_a_sphere_μB": 3.31}, "ground_state": {"method": "r²SCAN", "program": "dft", "energy_above_hull_meV_per_atom": 29, "magnetic_order": "antiferromagnetic"}, "notes_on_the_results": {"notes": ["It isn't an altermagnet, since a translation takes one spin's atoms to the other's, which makes the two spins' bands the same at every k-point. None of the orders that were searched is one."]}}